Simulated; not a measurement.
{"formula": "GeS2", "space_group": "Fdd2", "property": "surface energy and band edges", "of": {"face": "(0 1 0)", "terminations": ["half a plane of S, with Ge at 0.48 Å beneath it as cut", "half a plane of S, with S at 1.19 Å and Ge at 2.05 Å beneath it as cut"]}, "method": {"name": "r²SCAN+rVV10 on a slab", "program": "dft"}, "notes": ["The cut leaves half of one plane on each side, and a face that ends in a whole plane can have very different values.", "The cut breaks 4.9 Ge–S (2.22 to 2.23 Å) bonds per nm², for the two new faces together.", "The slab's two sides differ, so its energy and stress are their means, and any pair of numbers is in the order of the terminations.", "The slab is bare and stoichiometric. A learned potential (PET-OMat) chose its cut and starting positions, from which r²SCAN+rVV10 relaxed it, with its middle held.", "The remaining notes are on the crystal's structure and ground state.", "The gap in r²SCAN+rVV10 is typically 20 to 30% too narrow, by our tests."], "caution": "Some of these results are doubtful; see the notes after them.", "structure": {"cell": {"a": 11.761, "b": 22.524, "c": 6.886}, "sites": [["Ge", "8a", 0, 0, 0], ["Ge", "16b", 0.1242, 0.1124, 0.2664], ["S", "16b", 0.0498, 0.4258, 0.3033], ["S", "16b", 0.0596, 0.3716, 0.8174], ["S", "16b", 0.0908, 0.2712, 0.4115]], "relaxed_in": "r²SCAN+rVV10", "starting_structure": "a calculated one from the Materials Project", "slab": {"atoms": 108, "thickness_A": 33.8, "surface_cell": {"a": 6.81, "b": 11.89, "gamma": 90.7}}}, "values": {"mean_surface_energy_J_per_m2": null, "ionisation_energy_eV": null, "electron_affinity_eV": null}, "ground_state": {"method": "r²SCAN+rVV10", "program": "dft", "energy_above_hull_meV_per_atom": 6, "magnetic_order": "none"}, "notes_on_the_results": {"notes": ["More than 3.5 Å below the face, neighbouring atoms move 0.5 Å against each other as the slab relaxes, so it may no longer be a piece of this crystal. So its figures are unreliable, and none is given as a value.", "The remaining notes are on the crystal's structure and ground state.", "The crystal lies 6 meV per atom above another structure of this formula, a measured one (COD 1528803) in space group I-42d."], "on_the_method": {"known_error": "None applies, since it gives no value."}}, "run_times": {"this_property": ["The learned potential PET-OMat, first guess at the structure, which DFT may not use (18 atoms): 9 s on 4 vCPUs (Intel Xeon).", "The learned potential PET-OMat, screening and relaxations of candidate slabs, 3 runs (at most 128 atoms): from 71 s (1 face) to 8.6 min (13 faces) on 16 vCPUs, summing to 12 min.", "r²SCAN+rVV10 single point, 20 runs: from 15 s (36 atoms, 4 k-points, cell with vacuum) to 7.2 min (108 atoms, 40 k-points, cell with vacuum) on 16 vCPUs, summing to 30 min.", "r²SCAN+rVV10 single point, 4 runs: from 9 s (18 atoms, 3×3×3 k-mesh) to 71 s (36 atoms, 6 k-points, cell with vacuum) on 4 vCPUs, summing to 2.1 min.", "r²SCAN+rVV10 relaxation in a fixed cell (36 atoms, 6 k-points, cell with vacuum, 8 steps): 5 s on one H100 GPU.", "r²SCAN+rVV10 relaxation in a fixed cell, 5 runs (6 k-points, cell with vacuum): from 43 s (54 atoms, 6 steps) to 4.0 min (108 atoms, 12 steps) on 16 vCPUs (AMD EPYC), summing to 9.5 min.", "r²SCAN+rVV10 single point with band energies, 3 runs (6 k-points, bands at 17 k-points, cell with vacuum): from 62 s (54 atoms) to 3.1 min (108 atoms) on 16 vCPUs (AMD EPYC), summing to 5.7 min.", "r²SCAN+rVV10 single point with band energies, 2 runs (18 atoms, bands at 1 k-point): 9 s (15 k-points) and 12 s (20 k-points) on 4 vCPUs (AMD EPYC).", "HSE06 single point with band energies (18 atoms, 20 k-points, bands at 6 k-points): 40 s on 16 vCPUs (AMD EPYC).", "HSE06 single point, 2 runs (4 k-points, cell with vacuum): 5.3 min (36 atoms) and 26 min (54 atoms) on 16 vCPUs (AMD EPYC).", "Together these used 24 vCPU-hours and 5 s of an H100.", "These runs were for 5 cuts of its faces together."]}}